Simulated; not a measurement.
{"formula": "TlV3O6(SeO3)2", "space_group": "P6_3", "property": "Bader charges", "method": {"name": "r²SCAN+rVV10, with Bader's analysis of the density", "program": "our DFT code", "known_error": "In our tests on over 100 crystals, our DFT code's and VASP's mean charges of an element differed by 0.01 e in the median, and by about 0.3 e at most, in perchlorates, where our DFT code's match a calculation with all the electrons."}, "notes": ["Sites are numbered by element in the order of the structure's list, and are given only where an element's atoms differ by 0.05 e or more.", "A Bader charge is not an oxidation state: in a salt it's usually smaller, and in an alloy it also counts how the atoms share the space.", "Our own script averages the atoms' charges, and gives any maximum of the density on a bond between two like atoms of a non-metal or metalloid to those atoms.", "The values leave out spin–orbit coupling.", "The remaining notes are on the crystal's structure and ground state.", "In our tests on thirteen oxides of pentavalent V, the gap in r²SCAN was from 13% narrower than the measured one to 30% wider, and more often wider."], "values": {"mean_charges_e": {"Tl": 0.89, "V": 2.32, "Se": 2.16, "O": -1.02}, "charges_of_unlike_sites_e": {"Se1": 2.19, "Se2": 2.13, "O1": -0.93, "O2": -1.08, "O3": -0.95, "O4": -1.1}, "mean_basin_volumes_Å3": {"Tl": 30.4, "V": 6.4, "Se": 15.1, "O": 13.6}}, "structure": {"cell": {"a": 7.06, "c": 11.287}, "sites": [["Tl", "2b", "1/3", "2/3", 0.016], ["V", "6c", 0.1233, 0.3343, 0.3615], ["Se", "2a", 0, 0, 0.1363], ["Se", "2b", "1/3", "2/3", 0.5922], ["O", "6c", 0.0797, 0.5396, 0.3354], ["O", "6c", 0.1179, 0.8656, 0.2027], ["O", "6c", 0.1239, 0.8707, 0.8953], ["O", "6c", 0.1983, 0.7828, 0.5268]], "relaxed_in": "r²SCAN+rVV10", "starting_structure": "a calculated one from the Materials Project"}, "ground_state": {"method": "r²SCAN+rVV10", "program": "our DFT code", "energy_above_hull_meV_per_atom": 0, "magnetic_order": "none"}, "run_times": {"this_property": ["Our DFT code, r²SCAN+rVV10 single point with Bader charges (36 atoms, 108 k-points): 35 s on 16 vCPUs (AMD EPYC)."]}}